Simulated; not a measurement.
{"material": "amorphous SiO₂/largely crystalline HfO₂ with an oxide layer of 50% Ga and 50% Zr", "family": "dipole layers between amorphous silica and largely crystalline hafnia", "design": {"dopant": "Zr", "codopant": "Ga", "share": 50}, "added_cations_1e14_per_cm2": {"Ga": 3.63, "Zr": 3.63}, "method": "Learned potentials made this structure. NEP89 quenched the two films, and PET-MAD relaxed them, and then, with every mass set to 25 u, melted the middle of the stack at 5000 K, held it at 3200 K for 4.5 ps, cooled it to 1400 K in 9 ps and then to 100 K, and relaxed it. r²SCAN at 500 eV (PAW, Γ point, dipole correction) then relaxed it for up to 12 steps, towards 0.12 eV/Å. Atoms tagged 0 stayed where the potentials put them, and those tagged 2 moved as one body. The undoped stacks' and crystalline oxides' values were calculated beforehand in the DFT code, with the same PAW files. A threshold shift is the vacuum step of a blank, which is the same stack with a layer of HfO₂, less this stack's.", "check_against_measurements": "This method missed its check: for six elements, differences between mean shifts were 0.32 V off, where 0.25 was allowed and predicting no change gives 0.44. That supports a large change's direction, and not its size. The other quantities are unchecked. No measured shift was compared for Ga. No measured shift was compared for Zr.", "limits": "There is no silicon channel, gate metal or fixed charge, and the layer was put at the interface by hand. The potentials have no explicit long-range electrostatics. PET-MAD's energies favour large dipoles more than r²SCAN's do, so it probably exaggerates differences between layers. The slab's free faces can set its gap. The melt's height is fixed by an assumed volume for each oxide, which the added thickness mostly repeats.", "note": "This is one small glass. Its step scatters from glass to glass by 0.6 to 1.2 V, depending on the layer, so only the mean of many is a prediction. A state's shares are as the DFT code divides it among the atoms, and another division would give other shares.", "zero_of_the_shifts": "The blank only adds HfO₂ to HfO₂, which should shift nothing, yet its vacuum step lies 0.26 ± 0.05 V from that of the stack with no layer, for an unknown cause. So the zero of these shifts is unsure by about that much, and those from the blank were mostly more negative than the measured ones.", "threshold_shift_of_all_cells_V": {"mean": 0.006, "standard_error": 0.062, "cells": 125, "mean_from_the_stack_with_no_layer": 0.278}, "r2SCAN": {"vacuum_step_hafnia_less_silica_eV": -2.618, "slab_gap_eV": 3.724, "highest_filled_state_shares": {"O": 0.96, "Si": 0.02, "Hf": 0.0, "Zr": 0.0, "Ga": 0.02}, "lowest_empty_state_shares": {"O": 0.39, "Si": 0.0, "Hf": 0.54, "Zr": 0.06, "Ga": 0.0}, "threshold_shift_V": 1.098, "largest_force_left_eV_per_angstrom": 0.962, "dopants": {"Ga": {"effective_coordination_number": 3.89, "oxygen_bond_angstrom": 1.854, "share_of_its_oxygens_on_Si": 0.4, "share_of_its_oxygens_on_Hf": 0.47}, "Zr": {"effective_coordination_number": 4.95, "oxygen_bond_angstrom": 2.069, "share_of_its_oxygens_on_Si": 0.17, "share_of_its_oxygens_on_Hf": 0.78}}, "Si_O_Si_bridges": 42, "oxygens_on_one_Si": 12, "O_O_bonds": 0}, "structure_from_the_learned_potentials": {"cell_angstrom": [10.5, 10.5, 29.0], "elements": "O Si O Si O O O Si O O Si Si O O Si Si O Si O Si O O O O O O Si O O Si Si O Si O O O O O O O O O Si O Si Si Si Si O O O O O O O O Si Si O O O O Si Si O O Si O O O O Si O O Hf O Hf O O O O O O O Hf Hf O Hf O O O O O O O O O O O Hf O Hf O O O Hf Hf O Hf O Hf O O O O Hf O O O O O Hf Hf Hf O Hf O Hf O O O O O Hf Hf O Hf Hf Hf O Hf O Hf O O O Zr O O Zr O O O O Ga Ga O O O Zr Zr O O O Ga Ga", "tags": "1001101011100111000101100011100111001000000110010111100010001011001111101211211111111112221221112222222121112221222121212221111122212112222111221111111111111111111111", "positions_angstrom": [[6.818, 3.036, 14.799], [8.084, 5.656, 6.6], [2.458, 1.23, 7.796], [4.583, 0.912, 12.828], [4.225, 6.128, 9.903], [4.621, 7.228, 5.505], [2.388, 2.929, 9.909], [8.967, 0.831, 7.184], [1.117, 7.382, 13.208], [6.117, 8.116, 10.488], [2.074, 1.88, 11.151], [7.81, 8.662, 6.801], [7.625, 8.585, 8.434], [8.282, 6.621, 10.66], [1.83, 6.569, 12.069], [6.69, 9.296, 9.571], [8.011, 5.58, 8.228], [2.859, 3.557, 5.767], [8.404, 7.239, 6.273], [6.994, 7.179, 11.479], [5.014, 1.647, 7.242], [8.954, 1.83, 10.722], [9.224, 3.593, 12.655], [6.356, 9.006, 6.169], [0.539, 3.223, 7.964], [4.599, 8.04, 7.968], [5.786, 2.888, 11.058], [9.404, 4.34, 10.078], [4.586, 3.933, 11.363], [5.016, 5.669, 5.919], [3.93, 6.607, 8.394], [7.362, 10.324, 10.625], [1.24, 7.404, 9.217], [7.68, 6.006, 15.216], [9.648, 1.973, 6.235], [4.716, 5.544, 7.497], [1.288, 0.748, 10.326], [10.43, 6.488, 8.952], [6.643, 5.344, 5.835], [5.637, 10.237, 8.758], [2.336, 6.854, 8.152], [2.965, 3.714, 7.378], [6.07, 1.26, 8.389], [5.838, 1.652, 12.098], [4.51, 5.563, 11.388], [10.417, 3.417, 6.446], [4.815, 8.59, 6.439], [8.677, 0.366, 11.412], [9.85, 0.458, 8.478], [9.796, 9.813, 10.888], [8.676, 0.61, 12.991], [1.303, 2.496, 12.416], [1.868, 7.374, 10.683], [3.967, 4.629, 5.172], [7.546, 1.38, 7.742], [0.984, 8.976, 9.044], [8.588, 8.558, 18.788], [3.644, 0.997, 6.654], [3.87, 9.921, 6.224], [9.304, 4.615, 6.215], [3.383, 1.162, 11.781], [1.226, 3.705, 5.463], [9.041, 5.804, 9.478], [8.693, 3.356, 11.119], [8.76, 9.914, 6.396], [3.258, 1.998, 5.407], [0.24, 10.258, 9.643], [1.242, 6.59, 16.071], [5.788, 2.314, 9.56], [7.141, 3.733, 11.215], [4.523, 10.36, 16.279], [2.073, 2.758, 8.33], [8.514, 4.152, 16.57], [3.237, 9.038, 22.006], [8.702, 3.672, 18.497], [8.532, 7.736, 20.221], [1.485, 7.923, 22.292], [1.487, 7.633, 20.105], [9.686, 7.606, 18.059], [10.446, 4.521, 14.699], [6.536, 0.548, 17.68], [8.414, 5.263, 19.668], [4.786, 10.38, 19.385], [3.105, 5.128, 18.019], [3.148, 1.015, 19.74], [3.247, 6.57, 19.677], [5.622, 8.094, 15.692], [10.235, 0.01, 23.395], [8.484, 4.108, 23.821], [4.983, 4.107, 23.828], [8.882, 10.12, 19.091], [8.487, 1.302, 23.77], [1.487, 9.362, 23.819], [5.03, 7.686, 20.161], [4.956, 2.364, 20.146], [1.518, 5.146, 20.044], [10.234, 9.038, 22.005], [8.484, 9.36, 23.821], [4.984, 6.551, 23.771], [3.236, 5.258, 23.397], [10.232, 1.261, 21.81], [3.237, 0.007, 23.397], [1.482, 6.552, 23.764], [8.522, 2.166, 20.105], [1.481, 1.303, 23.767], [10.344, 0.982, 19.702], [10.362, 6.416, 19.682], [10.454, 5.058, 18.02], [6.735, 0.008, 23.397], [3.237, 3.788, 22.006], [8.483, 2.672, 22.295], [7.659, 9.948, 15.254], [6.731, 3.789, 22.007], [3.237, 1.261, 21.815], [4.985, 9.359, 23.824], [1.522, 3.764, 18.651], [6.73, 6.512, 21.815], [6.78, 3.031, 18.604], [6.732, 9.04, 22.005], [1.464, 2.427, 20.244], [10.234, 6.51, 21.811], [8.484, 7.923, 22.295], [6.733, 5.257, 23.399], [9.826, 5.907, 16.058], [4.899, 5.187, 20.023], [7.514, 8.03, 14.735], [1.514, 10.481, 19.385], [5.81, 1.458, 15.799], [1.488, 4.11, 23.821], [3.236, 6.511, 21.813], [4.988, 1.302, 23.773], [10.378, 2.462, 18.303], [8.486, 6.549, 23.765], [4.81, 3.779, 18.554], [6.55, 6.376, 19.648], [10.236, 3.786, 22.006], [4.985, 7.921, 22.296], [1.486, 2.672, 22.293], [10.236, 5.258, 23.394], [2.879, 8.268, 15.121], [6.632, 1.268, 19.555], [4.521, 1.564, 14.311], [4.984, 2.671, 22.297], [6.733, 1.263, 21.813], [0.506, 9.959, 14.837], [3.126, 2.501, 18.343], [5.297, 9.208, 17.744], [5.122, 3.08, 16.665], [7.486, 7.959, 12.804], [3.243, 6.649, 16.263], [9.395, 1.633, 15.566], [3.754, 7.74, 17.945], [6.088, 5.429, 17.811], [3.374, 6.107, 12.402], [0.932, 8.243, 14.749], [9.34, 0.04, 14.639], [7.064, 8.173, 18.279], [4.785, 9.821, 13.131], [4.472, 5.476, 15.28], [8.809, 3.142, 14.675], [6.203, 4.793, 15.837], [9.512, 7.673, 15.169], [0.99, 5.248, 11.745], [5.943, 6.055, 11.966], [0.543, 4.038, 12.916], [4.367, 9.216, 14.762]]}, "structure_after_r2SCAN": {"cell_angstrom": [10.5, 10.5, 29.0], "elements": "O Si O Si O O O Si O O Si Si O O Si Si O Si O Si O O O O O O Si O O Si Si O Si O O O O O O O O O Si O Si Si Si Si O O O O O O O O Si Si O O O O Si Si O O Si O O O O Si O O Hf O Hf O O O O O O O Hf Hf O Hf O O O O O O O O O O O Hf O Hf O O O Hf Hf O Hf O Hf O O O O Hf O O O O O Hf Hf Hf O Hf O Hf O O O O O Hf Hf O Hf Hf Hf O Hf O Hf O O O Zr O O Zr O O O O Ga Ga O O O Zr Zr O O O Ga Ga", "tags": "1001101011100111000101100011100111001000000110010111100010001011001111101211211111111112221221112222222121112221222121212221111122212112222111221111111111111111111111", "positions_angstrom": [[6.834, 2.884, 14.364], [8.084, 5.656, 6.6], [2.458, 1.23, 7.796], [4.641, 0.732, 12.726], [4.187, 6.08, 9.903], [4.621, 7.228, 5.505], [2.397, 2.913, 9.915], [8.967, 0.831, 7.184], [1.01, 7.293, 13.172], [6.081, 8.044, 10.415], [2.099, 1.839, 11.134], [7.81, 8.662, 6.801], [7.625, 8.585, 8.434], [8.28, 6.551, 10.64], [1.778, 6.512, 12.037], [6.674, 9.27, 9.564], [8.011, 5.58, 8.228], [2.859, 3.557, 5.767], [8.404, 7.239, 6.273], [6.961, 7.105, 11.389], [5.014, 1.647, 7.242], [8.839, 1.795, 10.664], [9.242, 3.528, 12.563], [6.356, 9.006, 6.169], [0.539, 3.223, 7.964], [4.599, 8.04, 7.968], [5.774, 2.853, 11.052], [9.39, 4.29, 10.007], [4.569, 3.886, 11.394], [5.016, 5.669, 5.919], [3.93, 6.607, 8.394], [7.352, 10.202, 10.713], [1.239, 7.405, 9.206], [7.67, 5.643, 14.984], [9.648, 1.973, 6.235], [4.716, 5.544, 7.497], [1.303, 0.73, 10.304], [10.43, 6.488, 8.952], [6.643, 5.344, 5.835], [5.637, 10.237, 8.758], [2.336, 6.854, 8.152], [2.965, 3.714, 7.378], [6.07, 1.26, 8.389], [5.86, 1.56, 12.021], [4.461, 5.517, 11.384], [10.417, 3.417, 6.446], [4.815, 8.59, 6.439], [8.656, 0.363, 11.418], [9.85, 0.458, 8.478], [9.814, 9.848, 10.921], [8.746, 0.727, 13.03], [1.326, 2.412, 12.421], [1.84, 7.356, 10.686], [3.967, 4.629, 5.172], [7.546, 1.38, 7.742], [0.984, 8.976, 9.044], [8.678, 8.027, 18.557], [3.644, 0.997, 6.654], [3.87, 9.921, 6.224], [9.304, 4.615, 6.215], [3.405, 1.121, 11.769], [1.226, 3.705, 5.463], [9.055, 5.775, 9.447], [8.659, 3.336, 11.05], [8.76, 9.914, 6.396], [3.258, 1.998, 5.407], [0.239, 10.257, 9.635], [1.218, 6.354, 15.895], [5.78, 2.317, 9.548], [7.117, 3.724, 11.211], [4.725, 10.035, 16.138], [2.073, 2.758, 8.33], [8.474, 3.829, 16.377], [3.327, 8.47, 21.787], [8.791, 3.16, 18.214], [8.61, 7.216, 19.993], [1.574, 7.356, 22.072], [1.565, 7.087, 19.891], [9.73, 7.011, 17.832], [10.435, 4.165, 14.66], [6.704, 0.069, 17.56], [8.533, 4.73, 19.434], [4.862, 9.893, 19.187], [3.173, 4.681, 17.814], [3.234, 0.532, 19.496], [3.345, 6.068, 19.436], [5.5, 7.665, 15.488], [10.325, -0.557, 23.175], [8.574, 3.541, 23.601], [5.072, 3.54, 23.608], [9.096, 9.549, 18.833], [8.576, 0.735, 23.55], [1.577, 8.795, 23.599], [5.136, 7.163, 19.942], [5.0, 1.877, 19.934], [1.579, 4.59, 19.84], [10.324, 8.471, 21.786], [8.573, 8.793, 23.601], [5.074, 5.983, 23.551], [3.326, 4.69, 23.177], [10.322, 0.693, 21.59], [3.327, -0.56, 23.178], [1.572, 5.984, 23.544], [8.636, 1.614, 19.888], [1.57, 0.736, 23.547], [10.455, 0.464, 19.448], [10.45, 5.845, 19.468], [10.552, 4.545, 17.774], [6.825, -0.559, 23.177], [3.327, 3.221, 21.786], [8.573, 2.105, 22.075], [7.38, 9.637, 14.977], [6.821, 3.222, 21.788], [3.326, 0.694, 21.595], [5.075, 8.792, 23.604], [1.614, 3.265, 18.4], [6.819, 5.944, 21.595], [6.871, 2.628, 18.536], [6.822, 8.472, 21.785], [1.564, 1.908, 20.012], [10.324, 5.943, 21.591], [8.573, 7.356, 22.075], [6.823, 4.69, 23.179], [9.789, 5.602, 15.938], [4.99, 4.671, 19.823], [7.429, 7.64, 14.599], [1.629, 9.972, 19.149], [6.206, 0.978, 15.571], [1.577, 3.542, 23.601], [3.326, 5.944, 21.593], [5.078, 0.734, 23.553], [10.476, 1.955, 18.058], [8.576, 5.982, 23.545], [4.887, 3.305, 18.3], [6.632, 5.838, 19.417], [10.326, 3.219, 21.786], [5.074, 7.354, 22.076], [1.576, 2.105, 22.074], [10.326, 4.69, 23.174], [2.838, 8.126, 15.028], [6.713, 0.829, 19.384], [4.714, 1.221, 14.26], [5.074, 2.104, 22.078], [6.823, 0.696, 21.593], [0.308, 9.772, 14.936], [3.228, 2.019, 18.076], [5.386, 8.772, 17.544], [5.468, 2.633, 16.492], [7.501, 7.868, 12.706], [3.25, 6.394, 16.01], [8.581, 1.219, 15.749], [3.81, 7.313, 17.761], [6.116, 5.033, 17.6], [3.319, 6.055, 12.408], [0.861, 8.07, 14.765], [9.134, -0.243, 14.653], [7.157, 7.708, 18.026], [4.707, 9.599, 12.915], [4.383, 5.059, 15.134], [8.785, 2.752, 14.464], [6.171, 4.418, 15.587], [9.399, 7.436, 15.142], [0.963, 5.179, 11.691], [5.898, 6.025, 11.956], [0.562, 3.959, 12.874], [4.363, 9.016, 14.586]]}, "run_times": ["melt and quench of 2 cells with the learned potential PET-MAD, 64 runs (166 atoms): 2,154 to 4,766 s each on 4 vCPUs (AMD EPYC, Intel Xeon).", "r²SCAN relaxation, 128 runs (166 atoms): 99 to 749 s each on 16 vCPUs (AMD EPYC, Intel Xeon).", "HSE06 single point, 4 runs (166 atoms): 464 to 892 s each on 16 vCPUs (AMD EPYC, Intel Xeon)."]}